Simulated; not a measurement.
{"formula": "KGdZnS3", "space_group": "Cmcm", "property": "effective masses", "method": {"name": "r²SCAN+rVV10 without spin–orbit coupling or phonons, as the bare bands' conductivity masses, averaged over each edge's carriers at 300 K", "program": "The DFT code and BoltzTraP2 26.3.1", "known_error": "We have no test on magnets, whose masses depend strongly on the functional."}, "notes": ["A carrier's mass is the harmonic mean over directions.", "The distance to the next band is the least at one k-point, among the states within 0.1 eV of the edge.", "Spin–orbit coupling on its heavy atoms can change the masses markedly.", "The moments are held in their order, which a real crystal may have lost at 300 K. Another order, even of nearly the same energy, can halve or double a heavy mass.", "The remaining notes are on the crystal's structure and ground state.", "The gap in r²SCAN+rVV10 is typically 20 to 30% too narrow, by our tests.", "r²SCAN+rVV10 can choose the wrong magnetic order, or give one to a crystal that really has none."], "values": {"electron_mass_mₑ": 1.5, "electron_masses_by_direction_mₑ": {"along a": 0.97, "along c": 2.0, "along b": 2.2}, "electron_density_of_states_mass_mₑ": 1.3, "effective_density_of_conduction_states_at_300_K_per_cm3": 3.7e+19, "distance_to_the_next_conduction_band_of_its_spin_eV": 0.05, "hole_mass_mₑ": 1.1, "hole_masses_by_direction_mₑ": {"along a": 0.44, "along b": 3.2, "along c": 7.3}, "hole_density_of_states_mass_mₑ": 2.0, "effective_density_of_valence_states_at_300_K_per_cm3": 6.9e+19, "distance_to_the_next_valence_band_of_its_spin_eV": 0.0}, "structure": {"cell": {"a": 3.99, "b": 13.849, "c": 10.603}, "sites": [["K", "4c", 0, 0.2564, 0.25], ["Gd", "4a", 0, 0, 0], ["Zn", "4c", 0, 0.5383, 0.25], ["S", "4c", 0, 0.9377, 0.25], ["S", "8f", 0, 0.3727, 0.5676]], "relaxed_in": "r²SCAN+rVV10", "starting_structure": "a calculated one from the Alexandria database"}, "ground_state": {"method": "r²SCAN+rVV10", "program": "dft", "energy_above_hull_meV_per_atom": 35, "magnetic_order": "antiferromagnetic"}, "notes_on_the_results": {"notes": ["The magnetic cell is twice as large as the crystal's primitive cell. That folds the bands, so the next band can be the same one, brought from another wavevector."]}, "run_times": {"this_property": ["r²SCAN+rVV10 single point with band energies, 6 runs (24 atoms, 72 k-points, spin-polarised): from 48 s (bands at 36 k-points) to 4.4 min (bands at 320 k-points) on 16 vCPUs (Intel Xeon), summing to 14 min.", "BoltzTraP2, band interpolation and Boltzmann transport (24 atoms, 42 bands, 614 irreducible k-points): 33 s on 4 vCPUs (AMD EPYC).", "Together these used 3.6 vCPU-hours."]}}